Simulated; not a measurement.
{"formula": "MnTi2S4", "space_group": "R3m", "property": "Bader charges", "method": {"name": "r²SCAN, with Bader's analysis of the density", "program": "our DFT code", "known_error": "In our tests on over 100 crystals, our DFT code's and VASP's mean charges of an element differed by 0.01 e in the median, and by about 0.3 e at most, in perchlorates, where our DFT code's match a calculation with all the electrons."}, "notes": ["A Bader charge is not an oxidation state: in a salt it's usually smaller, and in an alloy it also counts how the atoms share the space.", "Our own script averages the atoms' charges, and gives any maximum of the density on a bond between two like atoms of a non-metal or metalloid to those atoms.", "Electrons between the atoms, as in an electride, count as an atom's unless the density has a maximum there.", "The remaining notes are on the crystal's structure and ground state.", "Without a U, r²SCAN can turn an insulating sulfide or selenide with moments into a metal, as r²SCAN did GaV₄S₈ in our tests, though most such metals had no gap in HSE06 either.", "r²SCAN can give a metal moments that are too large, or that the real one lacks, and can choose the wrong order."], "caution": "The crystal's structure or ground state is in some doubt; see the notes after the results.", "structure": {"cell": {"a": 7.268, "c": 17.631}, "sites": [["Mn", "3a", 0, 0, 0], ["Mn", "3a", 0, 0, 0.2464], ["Ti", "3a", 0, 0, 0.6076], ["Ti", "9b", 0.1672, 0.8328, 0.4542], ["S", "3a", 0, 0, 0.3791], ["S", "3a", 0, 0, 0.8642], ["S", "9b", 0.1524, 0.8476, 0.7032], ["S", "9b", 0.1734, 0.8266, 0.1987]], "relaxed_in": "r²SCAN", "starting_structure": "a calculated one from the Alexandria database"}, "values": {"mean_charges_e": {"Mn": 1.24, "Ti": 1.74, "S": -1.18}, "mean_basin_volumes_Å3": {"Mn": 13.6, "Ti": 9.7, "S": 25.3}}, "ground_state": {"method": "r²SCAN", "program": "our DFT code", "energy_above_hull_meV_per_atom": 39, "magnetic_order": "antiferromagnetic", "kind_of_order_is_decided_in_this_method": false}, "notes_on_the_results": {"notes": ["The remaining notes are on the crystal's structure and ground state.", "The crystal's relaxation began in space group Fd-3m with 14 atoms in the primitive cell, and didn't keep that symmetry.", "Another structure of this formula, one built by analogy in space group C2/m, lies 34 meV per atom below the crystal.", "The magnetic order is undecided, since the lowest states are too close to rank with confidence.", "Against the structure on which the magnetic orders were first compared, the lowest one's relaxation strains the crystal by up to 1.0% and shifts atoms by up to 0.20 Å."]}, "run_times": {"this_property": ["Our DFT code, r²SCAN single point with Bader charges (28 atoms, 256 k-points, spin-polarised): 49 s on 16 vCPUs (AMD EPYC)."]}}